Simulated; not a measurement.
{"formula": "YNbO4", "space_group": "C2/c", "property": "large polarons", "method": {"name": "r²SCAN, by Fröhlich's model and Feynman's solution of it, from the band masses, the Born charges and the vibrations at Γ", "program": "dft", "known_error": "In our tests on six simple semiconductors and halides, the electrons' coupling lay within 20% of the value that follows from measurements in five (listed by Devreese, arXiv:cond-mat/0004497) and was half of it in CuCl (whose measured phonon we took from memory), and holes, edges of d or f bands and compounds of Pb, Bi or Po weren't tested."}, "notes": ["Masses are in electron masses, at the polar phonons' energy from each band edge, and α is the Fröhlich coupling. The model leaves out short-range forces, which can trap a carrier whatever its α.", "Here k is in the reciprocal vectors of the cell that is given.", "The remaining notes are on the crystal's structure and ground state.", "In a wide-gap oxide of Ti, V, Nb, Ta, Mo or W, the gap in r²SCAN is typically 0 to 15% below the measured edge of absorption, by our tests."], "values": {"electron_frohlich_coupling": null, "electron_polaron_binding_meV": null, "electron_polaron_mass_m_e": null, "hole_frohlich_coupling": 3.78, "hole_polaron_binding_meV": 278, "hole_polaron_mass_m_e": 6.7, "mean_longitudinal_polar_phonon_meV": 70}, "structure": {"cell": {"a": 7.084, "b": 10.985, "c": 5.093, "beta": 131.81}, "sites": [["Y", "4e", 0, 0.1285, 0.25], ["Nb", "4e", 0, 0.6081, 0.25], ["O", "8f", 0.1604, 0.2896, 0.6617], ["O", "8f", 0.2469, 0.4675, 0.2017]], "relaxed_in": "r²SCAN", "starting_structure": "a measured one from the Crystallography Open Database"}, "ground_state": {"method": "r²SCAN", "program": "dft", "energy_above_hull_meV_per_atom": 0, "magnetic_order": "none"}, "notes_on_the_results": {"notes": ["ε∞ is 4.47 and ε₀ is 19.6, and 1/ε∞ − 1/ε₀, as a mean over directions, is 0.170. The longitudinal polar modes that screen most lie between 34 and 103 meV. One mean stands for them only roughly.", "Electrons, at a point near k = (0.11, 0.01, 0.38): the conductivity mass is 1.8, and α uses ⟨√m⟩² = 2.0. Summed over the polar modes, α is 3.42, and with a mean phonon of 70 meV the length √(ħ/2mω) is 5.3 Å. The polaron is bound by 251 meV, and its mass is 4.3. With the band's anisotropy, the coupling is taken to add to the polaron's mass as α = 3.81 would in a round band. By direction and band, the masses run from about 1.2 to 4.4 or more, so one mass stands for them only roughly. So heavy a carrier, with so short a length, may really be a small polaron, which this model doesn't describe. None of these numbers for the electrons counts as a value, since in r²SCAN another valley, or a flat stretch of the band, lies within 0.05 eV of their edge, and the model leaves that out.", "Holes, at Γ: the conductivity mass is 2.1, and α uses ⟨√m⟩² = 2.4. Summed over the polar modes, α is 3.78, and with a mean phonon of 70 meV the length √(ħ/2mω) is 4.8 Å. The polaron is bound by 278 meV, and its mass is 6.7. With the band's anisotropy, the coupling is taken to add to the polaron's mass as α = 4.63 would in a round band. By direction and band, the masses run from about 1.0 to 7.4 or more, so one mass stands for them only roughly. So heavy a carrier, with so short a length, may really be a small polaron, which this model doesn't describe. Another valley, 0.13 eV further from the gap, is left out."]}, "run_times": {"this_property": ["r²SCAN DFPT Γ-point phonons, permittivity and Born charges with their ground state (12 atoms, 75 k-points): 2.4 min on 16 vCPUs (Intel Xeon).", "r²SCAN single point with band energies (12 atoms, 75 k-points, bands at 393 k-points): 11 s on 16 vCPUs (AMD EPYC).", "r²SCAN single point with band energies, 7 runs (12 atoms, 75 k-points): from 4 s (bands at 1 k-point) to 11 s (bands at 105 k-points) on 4 vCPUs (AMD EPYC), summing to 42 s.", "Together these used 44 vCPU-minutes."]}}